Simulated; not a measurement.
{"formula": "WFe4Ru", "space_group": "F-43m", "property": "electric field gradients and quadrupole couplings", "method": {"name": "r²SCAN", "program": "dft", "known_error": "In our tests on 74 crystals, none a known magnet or with a U, 83 quadrupole couplings lay typically 10% from the measured ones, but small ones can be far off, and in four salts with nearly degenerate d orbitals Fe's Mössbauer splittings were mostly 1.6 to 3 times too large."}, "notes": ["The gradients are for atoms at rest. Vzz is the tensor's principal value of largest size.", "Spin–orbit coupling is left out, which can move the gradients at and beside W. In our tests it moved some heavy elements' by next to nothing, and Bi's in Bi₂Se₃ by over half.", "The gradients are those of the magnetic state, whose order, uneven filling of the orbitals or slight distortion can give a site a gradient or an asymmetry that the structure's symmetry forbids. Where it makes a site's atoms differ, the largest is given.", "The remaining notes are on the crystal's structure and ground state.", "r²SCAN puts the magnetic metals Cr, Fe and Co too low in energy beside many of their compounds, so one that has been made can seem unstable, most of all where that element is among its competing phases.", "The magnetic orders were compared without spin–orbit coupling, which is strong on Ru, and can change which is lowest.", "r²SCAN can give a metal moments that are too large, or that the real one lacks, and can choose the wrong order."], "structure": {"cell": {"a": 6.696}, "sites": [["W", "4a", 0, 0, 0], ["Fe", "16e", 0.625, 0.625, 0.625], ["Ru", "4c", 0.25, 0.25, 0.25]], "relaxed_in": "r²SCAN", "starting_structure": "a calculated one from the Alexandria database"}, "values": {"sites": {"W": {"Vzz_1e21_V_per_m2": 0.0}, "Fe": {"Vzz_1e21_V_per_m2": -4.45, "asymmetry": 0.0, "Vzz_axis": "along ⟨111⟩"}, "Ru": {"Vzz_1e21_V_per_m2": 0.0}}}, "ground_state": {"method": "r²SCAN", "program": "dft", "energy_above_hull_meV_per_atom": 144, "magnetic_order": "ferrimagnetic"}, "notes_on_the_results": {"notes": ["Among the atoms of Fe, Vzz lies along 4 different directions.", "By Löwdin's projections, Fe's d orbitals hold 6.76 electrons, and dxy + dx²−y² − (dxz + dyz)/2 − dz² is −0.11, with z along the axis of Vzz. These counts move charge from anions to cations, so they compare only between sites with like neighbours, and to about 0.03 electron. A positive imbalance makes Vzz more positive, but uneven p orbitals, which aren't counted, often outweigh it."]}, "run_times": {"this_property": ["r²SCAN single point with electric field gradients, 2 runs (6 atoms, spin-polarised): 73 s (14×14×14 k-mesh) and 1.8 min (17×17×17 k-mesh) on 4 vCPUs (AMD EPYC).", "r²SCAN single point (6 atoms, 11×11×11 k-mesh, spin-polarised): 48 s on 4 vCPUs (AMD EPYC).", "Together these used 15 vCPU-minutes."]}}